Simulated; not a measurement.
{"formula": "PaBr3Cl", "space_group": "Cmcm", "property": "refractive index and optical absorption", "method": {"name": "r²SCAN+rVV10 by independent particles, moved to HSE06's gap, without excitons, local fields, phonons or spin–orbit coupling", "program": "dft", "known_error": "We have no test on magnets, and in our tests on 54 other crystals with direct gaps over 1.2 eV, it missed the refractive index measured below the gap by 3% on average."}, "notes": ["Spin–orbit coupling, which is left out, splits a partly filled f shell, and may change the gap and this spectrum markedly.", "The onsets share the error of HSE06's gap. We have no test on such magnets, and in our tests on four magnetic dioxides of actinides HSE06 missed the measured gap by 0.3 eV on average.", "Coordinates of k are in the reciprocal axes of the conventional cell.", "The remaining notes are on the crystal's structure and ground state.", "Few compounds of Pa have been made, so a missing competing phase is likelier than usual.", "A partly filled 5f shell has several states in r²SCAN, and a calculation can end in one that is up to 0.1 eV per atom above the lowest, with another gap and another ranking of the magnetic orders.", "r²SCAN puts the filled 5f levels of protactinium too high and the empty ones too low, so the real gap may be much wider than r²SCAN's, as it was by 1.5 to 2 eV in our tests of three dioxides.", "r²SCAN+rVV10 can choose the wrong magnetic order, or give one to a crystal that really has none."], "caution": "Some of these results are doubtful; see the notes after them.", "structure": {"cell": {"a": 9.357, "b": 8.464, "c": 8.603}, "sites": [["Pa", "4a", 0, 0, 0], ["Br", "4c", 0, 0.2259, 0.25], ["Br", "8e", 0.2886, 0, 0], ["Cl", "4c", 0, 0.799, 0.25]], "relaxed_in": "r²SCAN+rVV10", "starting_structure": "a calculated one from the Alexandria database"}, "values": {"refractive_index_at_long_wavelengths": 1.84, "electronic_permittivity": 3.4, "refractive_index_at_589_nm": 1.88, "refractive_index_at_589_nm_by_polarisation": {"along a": 1.98, "along b": 1.79, "along c": 1.86}, "birefringence_at_long_wavelengths": 0.176, "birefringence_at_589_nm": 0.194, "abbe_number": 32, "onset_of_direct_absorption_at_1_per_μm_eV": 3.44, "onset_above_band_gap_eV": 0.5, "onset_of_direct_absorption_at_10_per_μm_eV": 5.59, "direct_absorption_at_589_nm_per_μm": 0, "efficiency_of_an_ideal_solar_cell_0.5_μm_thick_by_direct_absorption_percent": 1.0}, "ground_state": {"method": "r²SCAN+rVV10", "program": "dft", "energy_above_hull_meV_per_atom": 73, "magnetic_order": "antiferromagnetic"}, "notes_on_the_results": {"notes": ["Every transition is moved up by 2.03 eV, which makes the least direct gap 2.97 eV, as in HSE06. That is also its band gap, to within 0.02 eV.", "The transition across r²SCAN+rVV10's least direct gap, at the zone-boundary point k = (1, 0, 0.5), is forbidden or nearly so: its Kane energy 2|p|²/m is under 0.01 eV. No transition at that point up to 3.0 eV higher has a mean Kane energy of 1 eV.", "Direct absorption that is under 1 per μm, but can still matter in a thick piece, begins at the least direct gap of 2.97 eV.", "Some polarisation reaches 1 per μm at 3.39 eV, and each has done so by 4.12 eV. But they don't all reach it at once until 4.88 eV. By axis, it is first reached at 3.39 eV along a, 3.71 eV along b and 4.11 eV along c.", "Up to 10 eV, the mean ε₂, smoothed by 0.1 eV, has peaks of 2.5 at 6.1 eV, 5.3 at 7.7 eV and 3.1 at 9.5 eV.", "Sunlight (AM1.5G) offers 2.2 mA/cm² above the band gap of 2.95 eV, of which a film 500 nm thick on a mirror, with no reflection at its front, absorbs 0.4. With only the radiative loss of a perfect absorber with that gap, a film's efficiency would be 1.0%. That is as uncertain as the absorption near the edge.", "The shift exceeds the gap that it corrects, so the strength of the absorption near the edge is uncertain. Where that absorption is strong, the index is uncertain too, even at long wavelengths. In a magnet one shift for all transitions is crude, and those within an ion's own shell, which colour many such crystals, are missing. Local fields would lower the index and the absorption most for light polarised perpendicular to its chains. With Pa, spin–orbit coupling could lower the edge by anything from almost nothing to about 1.2 eV, and no value from this spectrum is corrected for that. If p, d or f levels of Pa form a band edge, spin–orbit coupling mixes them, which can brighten a weak or forbidden transition, though not one that parity forbids, and can shrink the spread between polarisations. r²SCAN+rVV10 misplaces the f levels of Pa, so the transitions from or to them are unreliable.", "The remaining notes are on the crystal's structure and ground state.", "The ground state's moments on protactinium are the spins alone, without the orbital moments that spin–orbit coupling brings. The real moments on protactinium, and their order, may be quite different, or they may vanish."]}, "run_times": {"this_property": ["HSE06 single point with band energies, 2 runs (10 atoms, 32 k-points, bands at 1 k-point, spin-polarised): 3.4 to 4.6 min each on 16 vCPUs (Intel Xeon).", "PBEsol+U single point, 2 runs (10 atoms, 8 k-points, spin-polarised): 18 to 34 s each on 4 vCPUs (Intel Xeon).", "PBEsol+U search for the lowest filling of the orbitals (10 atoms, 8 k-points, spin-polarised, light settings): 48 s on 4 vCPUs (Intel Xeon).", "r²SCAN+rVV10 single point with independent-particle optics, 2 runs (10 atoms, 108 k-points, spin-polarised): 52 s (1 k-point for the optics, 41 empty bands) and 7.2 min (83 empty bands, k·p interpolation between the k-points) on 16 vCPUs (Intel Xeon).", "Together these used 4.4 vCPU-hours."]}}